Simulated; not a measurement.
{"series": "On β-ZrF₄(100), BL₃ hands one L to one Zr atom, and leaves with one of the surface's halogen atoms", "what_changes": "the ligand L", "about": "These values are gathered from the members' own records, and the series may have further members that aren't given here. A pair of members is compared in the methods that have both. The methods disagree on it if two put it in opposite orders, each by more than any stated margin, and it's otherwise too close to tell if one is within that margin. Signs are counted likewise. A percentage is null where the mean size is within the margin. Agreement between methods doesn't show that they're right.", "quantities": [{"quantity": "the largest rise on the whole way from the reactants to the products, any desorption included, in eV", "methods_and_checks": ["A model of a step in thermal atomic layer etching. Materials and reagents are varied systematically, so this pair needn't be a known or workable etch. A star marks what is bound to the surface. Each gas is the one written molecule, though some would condense or form dimers, as those of Al and Ga do strongly. Plane-wave PAW DFT on slabs in the DFT code, with no zero-point terms. A learned potential proposed the structures, r²SCAN+rVV10 converged them, and any other method is a single point on those. This sort missed our check against the temperatures at which chlorosilanes begin to exchange Cl for F on fluoride powders, which tests only an order. Over 14 cases, the path's highest point over the free reagent in r²SCAN+rVV10 put 16 of 22 like pairs (73%) in the measured order, where the mark was 75% and chance gives 50%. No other reagent or sort of surface was tested. Si(CH₃)₄, which doesn't react, lay above SiCl₄ on 5 of the 5 fluorides that have both values, where the mark was 5 of 6. No single step's measured barrier was found. RPBE has no dispersion term, so can put a state that dispersion binds, as it does a large adsorbed molecule, far too high. The methods' agreement is therefore also counted without it. A search with twice the effort and another seed led DFT to a highest saddle or a product over 0.1 eV lower in 8 of 28 repeated cases (by up to 1.19 eV), and to another sort of outcome in 3. On bare oxides alone, it found a lower one in 4 of 7. "]}, {"quantity": "the saddle's energy from the gas, in eV", "methods_and_checks": ["A model of a step in thermal atomic layer etching. Materials and reagents are varied systematically, so this pair needn't be a known or workable etch. A star marks what is bound to the surface. Each gas is the one written molecule, though some would condense or form dimers, as those of Al and Ga do strongly. Plane-wave PAW DFT on slabs in the DFT code, with no zero-point terms. A learned potential proposed the structures, r²SCAN+rVV10 converged them, and any other method is a single point on those. This sort missed our check against the temperatures at which chlorosilanes begin to exchange Cl for F on fluoride powders, which tests only an order. Over 14 cases, the path's highest point over the free reagent in r²SCAN+rVV10 put 16 of 22 like pairs (73%) in the measured order, where the mark was 75% and chance gives 50%. No other reagent or sort of surface was tested. Si(CH₃)₄, which doesn't react, lay above SiCl₄ on 5 of the 5 fluorides that have both values, where the mark was 5 of 6. No single step's measured barrier was found. RPBE has no dispersion term, so can put a state that dispersion binds, as it does a large adsorbed molecule, far too high. The methods' agreement is therefore also counted without it. A search with twice the effort and another seed led DFT to a highest saddle or a product over 0.1 eV lower in 8 of 28 repeated cases (by up to 1.19 eV), and to another sort of outcome in 3. On bare oxides alone, it found a lower one in 4 of 7. "]}, {"quantity": "the adsorption energy, in eV", "methods_and_checks": ["A model of a step in thermal atomic layer etching. Materials and reagents are varied systematically, so this pair needn't be a known or workable etch. A star marks what is bound to the surface. Each gas is the one written molecule, though some would condense or form dimers, as those of Al and Ga do strongly. Plane-wave PAW DFT on slabs in the DFT code, with no zero-point terms. A learned potential proposed the structures, r²SCAN+rVV10 converged them, and any other method is a single point on those. This sort missed our check against the temperatures at which chlorosilanes begin to exchange Cl for F on fluoride powders, which tests only an order. Over 14 cases, the path's highest point over the free reagent in r²SCAN+rVV10 put 16 of 22 like pairs (73%) in the measured order, where the mark was 75% and chance gives 50%. No other reagent or sort of surface was tested. Si(CH₃)₄, which doesn't react, lay above SiCl₄ on 5 of the 5 fluorides that have both values, where the mark was 5 of 6. No single step's measured barrier was found. RPBE has no dispersion term, so can put a state that dispersion binds, as it does a large adsorbed molecule, far too high. The methods' agreement is therefore also counted without it. A search with twice the effort and another seed led DFT to a highest saddle or a product over 0.1 eV lower in 8 of 28 repeated cases (by up to 1.19 eV), and to another sort of outcome in 3. On bare oxides alone, it found a lower one in 4 of 7. "], "members": [{"member": "Br", "note": "F* + BBr₃ → Br* + BFBr₂. The gas is bound as an adduct, by its B to the surface's F. Its own record lists a doubt.", "r²SCAN+rVV10": -0.7, "HSE06-D3(BJ)": -0.66, "rev-vdW-DF2": -0.33, "RPBE": 0.9, "ωB97M-V": -0.69}, {"member": "CH₃", "note": "F* + B(CH₃)₃ → CH₃* + BF(CH₃)₂. Its own record lists a doubt.", "r²SCAN+rVV10": -0.34, "HSE06-D3(BJ)": -0.31, "rev-vdW-DF2": -0.22, "RPBE": 0.31, "ωB97M-V": -0.34}, {"member": "Cl", "note": "F* + BCl₃ → Cl* + BFCl₂. The gas is bound as an adduct, by its B to the surface's F. Its own record lists a doubt.", "r²SCAN+rVV10": -0.55, "HSE06-D3(BJ)": -0.36, "rev-vdW-DF2": -0.21, "RPBE": 0.93, "ωB97M-V": -0.49}], "agreement": {"margin": 0.03, "all methods but RPBE": {"on_each_member's_sign": {"agree": 3, "disagree": 0}, "on_each_pair's_order": {"agree": 2, "disagree": 0, "too_close_to_tell": 1}}, "all methods": {"on_each_member's_sign": {"agree": 0, "disagree": 3}, "on_each_pair's_order": {"agree": 0, "disagree": 2, "too_close_to_tell": 1}}, "HSE06-D3(BJ) against r²SCAN+rVV10": {"on_each_member's_sign": {"agree": 3, "disagree": 0}, "on_each_pair's_order": {"agree": 3, "disagree": 0}, "mean_difference": 0.0867, "mean_absolute_difference_as_percent_of_the_mean_size": 16.4, "mean_absolute_difference_in_changes_between_members_as_percent_of_their_mean_size": 44.4}, "rev-vdW-DF2 against r²SCAN+rVV10": {"on_each_member's_sign": {"agree": 3, "disagree": 0}, "on_each_pair's_order": {"agree": 2, "disagree": 0, "too_close_to_tell": 1}, "mean_difference": 0.277, "mean_absolute_difference_as_percent_of_the_mean_size": 52.2, "mean_absolute_difference_in_changes_between_members_as_percent_of_their_mean_size": 69.4}, "ωB97M-V against r²SCAN+rVV10": {"on_each_member's_sign": {"agree": 3, "disagree": 0}, "on_each_pair's_order": {"agree": 3, "disagree": 0}, "mean_difference": 0.0233, "mean_absolute_difference_as_percent_of_the_mean_size": 4.4, "mean_absolute_difference_in_changes_between_members_as_percent_of_their_mean_size": 16.7}, "RPBE against r²SCAN+rVV10": {"on_each_member's_sign": {"agree": 0, "disagree": 3}, "on_each_pair's_order": {"agree": 0, "disagree": 2, "too_close_to_tell": 1}, "mean_difference": 1.24, "mean_absolute_difference_as_percent_of_the_mean_size": 234.6, "mean_absolute_difference_in_changes_between_members_as_percent_of_their_mean_size": 263.9}}}, {"quantity": "the reaction energy, in eV", "methods_and_checks": ["A model of a step in thermal atomic layer etching. Materials and reagents are varied systematically, so this pair needn't be a known or workable etch. A star marks what is bound to the surface. Each gas is the one written molecule, though some would condense or form dimers, as those of Al and Ga do strongly. Plane-wave PAW DFT on slabs in the DFT code, with no zero-point terms. A learned potential proposed the structures, r²SCAN+rVV10 converged them, and any other method is a single point on those. This sort missed our check against the temperatures at which chlorosilanes begin to exchange Cl for F on fluoride powders, which tests only an order. Over 14 cases, the path's highest point over the free reagent in r²SCAN+rVV10 put 16 of 22 like pairs (73%) in the measured order, where the mark was 75% and chance gives 50%. No other reagent or sort of surface was tested. Si(CH₃)₄, which doesn't react, lay above SiCl₄ on 5 of the 5 fluorides that have both values, where the mark was 5 of 6. No single step's measured barrier was found. RPBE has no dispersion term, so can put a state that dispersion binds, as it does a large adsorbed molecule, far too high. The methods' agreement is therefore also counted without it. A search with twice the effort and another seed led DFT to a highest saddle or a product over 0.1 eV lower in 8 of 28 repeated cases (by up to 1.19 eV), and to another sort of outcome in 3. On bare oxides alone, it found a lower one in 4 of 7. "], "members": [{"member": "Br", "note": "F* + BBr₃ → Br* + BFBr₂. Its own record lists a doubt.", "r²SCAN+rVV10": -0.45, "HSE06-D3(BJ)": -0.47, "rev-vdW-DF2": -0.36, "RPBE": -0.2, "ωB97M-V": -0.43}, {"member": "CH₃", "note": "F* + B(CH₃)₃ → CH₃* + BF(CH₃)₂. Its own record lists a doubt.", "r²SCAN+rVV10": 0.77, "HSE06-D3(BJ)": 0.71, "rev-vdW-DF2": 0.82, "RPBE": 0.93, "ωB97M-V": 0.75}, {"member": "Cl", "note": "F* + BCl₃ → Cl* + BFCl₂. Its own record lists a doubt.", "r²SCAN+rVV10": -0.35, "HSE06-D3(BJ)": -0.36, "rev-vdW-DF2": -0.28, "RPBE": -0.15, "ωB97M-V": -0.34}], "agreement": {"margin": 0.03, "all methods but RPBE": {"on_each_member's_sign": {"agree": 3, "disagree": 0}, "on_each_pair's_order": {"agree": 3, "disagree": 0}}, "all methods": {"on_each_member's_sign": {"agree": 3, "disagree": 0}, "on_each_pair's_order": {"agree": 3, "disagree": 0}}, "HSE06-D3(BJ) against r²SCAN+rVV10": {"on_each_member's_sign": {"agree": 3, "disagree": 0}, "on_each_pair's_order": {"agree": 3, "disagree": 0}, "mean_difference": -0.03, "mean_absolute_difference_as_percent_of_the_mean_size": 5.7, "mean_absolute_difference_in_changes_between_members_as_percent_of_their_mean_size": 4.1}, "rev-vdW-DF2 against r²SCAN+rVV10": {"on_each_member's_sign": {"agree": 3, "disagree": 0}, "on_each_pair's_order": {"agree": 3, "disagree": 0}, "mean_difference": 0.07, "mean_absolute_difference_as_percent_of_the_mean_size": 13.4, "mean_absolute_difference_in_changes_between_members_as_percent_of_their_mean_size": 3.3}, "ωB97M-V against r²SCAN+rVV10": {"on_each_member's_sign": {"agree": 3, "disagree": 0}, "on_each_pair's_order": {"agree": 3, "disagree": 0}, "mean_difference": 0.00333, "mean_absolute_difference_as_percent_of_the_mean_size": 3.2, "mean_absolute_difference_in_changes_between_members_as_percent_of_their_mean_size": 3.3}, "RPBE against r²SCAN+rVV10": {"on_each_member's_sign": {"agree": 3, "disagree": 0}, "on_each_pair's_order": {"agree": 3, "disagree": 0}, "mean_difference": 0.203, "mean_absolute_difference_as_percent_of_the_mean_size": 38.9, "mean_absolute_difference_in_changes_between_members_as_percent_of_their_mean_size": 7.4}}}]}